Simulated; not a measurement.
{"formula": "AgCr2Se4", "space_group": "Fd-3m", "property": "magnetic ground state among collinear orders", "method": {"name": "r²SCAN", "program": "dft", "known_error": "On metals of V to Ni other than oxides and halides in our tests, it told rightly whether a magnet has a net moment or is an antiferromagnet in 82 of 96, made strong magnets' net moments 14% too large on average, and gave moments to 13 of 22 that have no magnetic order. Its competing phases and elements may have used one too. Put on one zero, their energies agreed within 0.13 meV per atom in nine of ten, but about one magnetic run in fifty ended in another state."}, "notes": ["The moments are spins alone, and a site's is that within a sphere whose radius is about 0.4 of its atom's shortest bond.", "The polarisation is averaged over about 0.1 eV.", "Moments that are too large can reverse the polarisation's sign, as they do in iron.", "In our tests r²SCAN made most magnetic metals' net moments too large, a few by over half. A weak moment can be several times too large, and even a large one may not be real.", "Without a U, r²SCAN can turn an insulating sulfide or selenide with moments into a metal, as r²SCAN did GaV₄S₈ in our tests, though most such metals had no gap in HSE06 either."], "caution": "Some of these results are doubtful; see the notes after them.", "structure": {"origin_choice": 2, "cell": {"a": 10.673}, "sites": [["Ag", "8a", 0.125, 0.125, 0.125], ["Cr", "16d", 0.5, 0.5, 0.5], ["Se", "32e", 0.2634, 0.2634, 0.2634]], "relaxed_in": "r²SCAN", "starting_structure": "a calculated one, made by putting other elements into a structure from the Materials Project or the Crystallography Open Database and relaxing it with the learned potential PET-OMat"}, "values": {"magnetic_order": "ferromagnetic", "kind_of_order_is_decided_in_this_method": true, "net_moment_μB_per_formula_unit": 5.37, "magnetisation_T": 0.41, "site_moments_μB": {"Ag": -0.08, "Cr": 2.9, "Se": -0.18}, "spin_polarisation_at_fermi_level_percent": 47, "list_of_orders": [{"order": "parallel spins", "energy_meV_per_magnetic_atom": 0}, {"order": "spins opposed in 1/4 of the Cr–Cr pairs at 3.77 Å and half at 6.54 Å", "energy_meV_per_magnetic_atom": 41}, {"order": "spins opposed in 1/3 of the Cr–Cr pairs at 3.77 Å and 2/3 at 6.54 Å", "energy_meV_per_magnetic_atom": 52}, {"order": "spins opposed in 2/3 of the Cr–Cr pairs at 3.77 Å and 1/3 at 6.54 Å", "energy_meV_per_magnetic_atom": 87}]}, "ground_state": {"method": "r²SCAN", "program": "dft", "energy_above_hull_meV_per_atom": 0}, "notes_on_the_results": {"notes": ["By their coarse meshes of k-points, the list's energies can be several meV off.", "This is the lowest state found from six collinear starts. The list's distances and energies, per Cr, are from rougher runs with fewer k-points, on the structure relaxed from parallel spins. With the two compared states relaxed and with the full k-points, the best other state lies 40 meV per Cr higher. The list leaves out further states, from +104 up."]}}